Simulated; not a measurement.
{"series": "Exchange of X in TaX5 with H2S, in the gas", "what_changes": "the ligand X", "about": "These values are gathered from the members' own records, and the series may have further members that aren't given here. A pair of members is compared in the methods that have both. The methods disagree on it if two put it in opposite orders, each by more than any stated margin, and it's otherwise too close to tell if one is within that margin. Signs are counted likewise. A percentage is null where the mean size is within the margin. Agreement between methods doesn't show that they're right.", "quantities": [{"quantity": "the reaction's enthalpy at 298 K, in kJ/mol", "methods_and_checks": ["Single points, in Gaussian bases, on PBE0-D3(BJ) structures, with shared vibrational and spin–orbit terms. CCSD(T) is in a triple-zeta basis, with MP2's correction to quadruple zeta. A member may never have been made. The check that follows covers only the members that are marked as within it. On 30 measured exchange enthalpies (nearly all the mean, per ligand, of replacing all of a centre's halides, methyls or hydrides with HF or water), ωB97M-V is off by a mean of 5 kJ/mol (11%), and passes the marks that were set beforehand."], "members": [{"member": "TaH5 (X = H)", "ωB97M-V": -130.5, "PBE0-D3(BJ)": -140.2, "r²SCAN-D4": -147.7, "ωB97M(2)": -142.4, "CCSD(T)": -144.1}, {"member": "TaMe5 (X = Me)", "ωB97M-V": -124.3, "PBE0-D3(BJ)": -128.6, "r²SCAN-D4": -129.9, "ωB97M(2)": -129.7, "CCSD(T)": -128.9}, {"member": "TaEt5 (X = Et)", "ωB97M-V": -130.2, "PBE0-D3(BJ)": -137.0, "r²SCAN-D4": -136.1, "ωB97M(2)": -136.0, "CCSD(T)": -133.9}, {"member": "TaF5 (X = F)", "ωB97M-V": 68.4, "PBE0-D3(BJ)": 59.0, "r²SCAN-D4": 68.8, "ωB97M(2)": 64.1, "CCSD(T)": 67.6}, {"member": "TaCl5 (X = Cl)", "ωB97M-V": 25.9, "PBE0-D3(BJ)": 22.1, "r²SCAN-D4": 26.0, "ωB97M(2)": 21.9, "CCSD(T)": 21.7}, {"member": "TaBr5 (X = Br)", "ωB97M-V": 22.7, "PBE0-D3(BJ)": 21.5, "r²SCAN-D4": 23.1, "ωB97M(2)": 24.5, "CCSD(T)": 22.0}, {"member": "TaI5 (X = I)", "ωB97M-V": 12.7, "PBE0-D3(BJ)": 15.4, "r²SCAN-D4": 13.0, "ωB97M(2)": 20.3, "CCSD(T)": 17.2}, {"member": "Ta(NMe2)5 (X = NMe2, dimethylamido)", "ωB97M-V": -39.1, "PBE0-D3(BJ)": -48.1, "r²SCAN-D4": -43.4, "ωB97M(2)": -41.9}, {"member": "Ta(NEtMe)5 (X = NEtMe, ethylmethylamido)", "ωB97M-V": -33.5, "PBE0-D3(BJ)": -46.1, "r²SCAN-D4": -40.4, "ωB97M(2)": -35.1}, {"member": "Ta(NEt2)5 (X = NEt2, diethylamido)", "ωB97M-V": -45.0, "PBE0-D3(BJ)": -60.7, "r²SCAN-D4": -55.2, "ωB97M(2)": -48.2}, {"member": "Ta(OMe)5 (X = OMe, methoxo)", "ωB97M-V": 22.4, "PBE0-D3(BJ)": 11.7, "r²SCAN-D4": 19.7, "ωB97M(2)": 19.3, "CCSD(T)": 22.0}, {"member": "Ta(OEt)5 (X = OEt, ethoxo)", "ωB97M-V": 24.0, "PBE0-D3(BJ)": 12.6, "r²SCAN-D4": 20.9, "ωB97M(2)": 21.5, "CCSD(T)": 24.6}, {"member": "Ta(OtBu)5 (X = OtBu, tert-butoxo)", "ωB97M-V": 20.8, "PBE0-D3(BJ)": 7.0, "r²SCAN-D4": 12.4, "ωB97M(2)": 14.7}], "agreement": {"margin": 4.0, "all methods": {"on_each_member's_sign": {"agree": 13, "disagree": 0}, "on_each_pair's_order": {"agree": 63, "disagree": 1, "too_close_to_tell": 14}}, "PBE0-D3(BJ) against ωB97M-V": {"on_each_member's_sign": {"agree": 13, "disagree": 0}, "on_each_pair's_order": {"agree": 64, "disagree": 1, "too_close_to_tell": 13}, "mean_difference": -8.13, "mean_absolute_difference_as_percent_of_the_mean_size": 15.9, "mean_absolute_difference_in_changes_between_members_as_percent_of_their_mean_size": 8.1}, "r²SCAN-D4 against ωB97M-V": {"on_each_member's_sign": {"agree": 13, "disagree": 0}, "on_each_pair's_order": {"agree": 66, "disagree": 0, "too_close_to_tell": 12}, "mean_difference": -4.85, "mean_absolute_difference_as_percent_of_the_mean_size": 9.4, "mean_absolute_difference_in_changes_between_members_as_percent_of_their_mean_size": 7.6}, "ωB97M(2) against ωB97M-V": {"on_each_member's_sign": {"agree": 13, "disagree": 0}, "on_each_pair's_order": {"agree": 64, "disagree": 1, "too_close_to_tell": 13}, "mean_difference": -3.18, "mean_absolute_difference_as_percent_of_the_mean_size": 8.6, "mean_absolute_difference_in_changes_between_members_as_percent_of_their_mean_size": 6.3}, "CCSD(T) against ωB97M-V": {"on_each_member's_sign": {"agree": 9, "disagree": 0}, "on_each_pair's_order": {"agree": 29, "disagree": 0, "too_close_to_tell": 7}, "mean_difference": -2.54, "mean_absolute_difference_as_percent_of_the_mean_size": 5.9, "mean_absolute_difference_in_changes_between_members_as_percent_of_their_mean_size": 6.3}}}, {"quantity": "the saddle point's enthalpy over the separate reactants at 298 K, in kJ/mol", "methods_and_checks": ["Single points, in Gaussian bases, on PBE0-D3(BJ) structures, with shared vibrational and spin–orbit terms. CCSD(T) is in a triple-zeta basis, with MP2's correction to quadruple zeta. A member may never have been made. The check that follows covers only the members that are marked as within it. A check on 9 measured activation energies (of β-hydride elimination from alkyls of B, Al and Ga, and of the decay of SiH4, Si2H6 and GeH4) missed its marks, as only 5 gave a saddle in PBE0. With ωB97M-V added for such saddles, 9 of the same cases give one, and ωB97M-V is off by a mean of 10 kJ/mol (6.3%), and most on Si2H6, whose saddle lies under its products. Its changes between like molecules are 83% off, and too few are clear for a verdict. Any complex of the two reactants isn't calculated here. Where a Lewis acid meets a base such as NH3 or H2O, the barrier from their complex can be higher by 100 kJ/mol or more."], "members": [{"member": "TaH5 (X = H)", "note": "The saddle lies below the separate reactants, which first bind to each other.", "ωB97M-V": -4.7, "PBE0-D3(BJ)": -30.7, "r²SCAN-D4": -35.3, "ωB97M(2)": -14.1, "CCSD(T)": -13.0}, {"member": "TaMe5 (X = Me)", "ωB97M-V": 26.8, "PBE0-D3(BJ)": 13.6, "r²SCAN-D4": 15.2, "ωB97M(2)": 21.2, "CCSD(T)": 22.0}, {"member": "TaEt5 (X = Et)", "ωB97M-V": 25.2, "PBE0-D3(BJ)": 14.9, "r²SCAN-D4": 15.9, "ωB97M(2)": 21.9, "CCSD(T)": 22.0}, {"member": "TaF5 (X = F)", "note": "In enthalpy the saddle lies below the separate products, so parting those takes more than this barrier.", "ωB97M-V": 36.0, "PBE0-D3(BJ)": 27.8, "r²SCAN-D4": 24.5, "ωB97M(2)": 34.9, "CCSD(T)": 40.4}, {"member": "TaCl5 (X = Cl)", "ωB97M-V": 29.3, "PBE0-D3(BJ)": 13.3, "r²SCAN-D4": 15.1, "ωB97M(2)": 25.6, "CCSD(T)": 28.0}, {"member": "TaBr5 (X = Br)", "ωB97M-V": 27.9, "PBE0-D3(BJ)": 13.0, "r²SCAN-D4": 16.5, "ωB97M(2)": 26.1, "CCSD(T)": 25.1}, {"member": "TaI5 (X = I)", "ωB97M-V": 25.1, "PBE0-D3(BJ)": 8.4, "r²SCAN-D4": 13.0, "ωB97M(2)": 25.0, "CCSD(T)": 23.5}, {"member": "Ta(NMe2)5 (X = NMe2, dimethylamido)", "ωB97M-V": 13.0, "PBE0-D3(BJ)": 4.5, "r²SCAN-D4": 1.1, "ωB97M(2)": 10.4}, {"member": "Ta(NEtMe)5 (X = NEtMe, ethylmethylamido)", "ωB97M-V": 23.6, "PBE0-D3(BJ)": 13.3, "r²SCAN-D4": 10.4, "ωB97M(2)": 21.6}, {"member": "Ta(NEt2)5 (X = NEt2, diethylamido)", "ωB97M-V": 36.4, "PBE0-D3(BJ)": 24.4, "r²SCAN-D4": 23.8, "ωB97M(2)": 30.9}, {"member": "Ta(OMe)5 (X = OMe, methoxo)", "note": "In enthalpy the saddle lies below the separate products, so parting those takes more than this barrier.", "ωB97M-V": 7.6, "PBE0-D3(BJ)": -4.2, "r²SCAN-D4": -7.1, "ωB97M(2)": 4.1, "CCSD(T)": 5.8}, {"member": "Ta(OEt)5 (X = OEt, ethoxo)", "note": "In enthalpy the saddle lies below the separate products, so parting those takes more than this barrier.", "ωB97M-V": 13.5, "PBE0-D3(BJ)": 2.0, "r²SCAN-D4": 1.6, "ωB97M(2)": 12.0}, {"member": "Ta(OtBu)5 (X = OtBu, tert-butoxo)", "note": "In enthalpy the saddle lies below the separate products, so parting those takes more than this barrier.", "ωB97M-V": 4.1, "PBE0-D3(BJ)": -5.9, "r²SCAN-D4": -6.6, "ωB97M(2)": 1.4}], "agreement": {"margin": 4.0, "all methods": {"on_each_member's_sign": {"agree": 9, "disagree": 2, "too_close_to_tell": 2}, "on_each_pair's_order": {"agree": 59, "disagree": 0, "too_close_to_tell": 19}}, "PBE0-D3(BJ) against ωB97M-V": {"on_each_member's_sign": {"agree": 10, "disagree": 2, "too_close_to_tell": 1}, "on_each_pair's_order": {"agree": 60, "disagree": 0, "too_close_to_tell": 18}, "mean_difference": -13.0, "mean_absolute_difference_as_percent_of_the_mean_size": 62.0, "mean_absolute_difference_in_changes_between_members_as_percent_of_their_mean_size": 33.9}, "r²SCAN-D4 against ωB97M-V": {"on_each_member's_sign": {"agree": 9, "disagree": 2, "too_close_to_tell": 2}, "on_each_pair's_order": {"agree": 62, "disagree": 0, "too_close_to_tell": 16}, "mean_difference": -13.5, "mean_absolute_difference_as_percent_of_the_mean_size": 64.3, "mean_absolute_difference_in_changes_between_members_as_percent_of_their_mean_size": 29.4}, "ωB97M(2) against ωB97M-V": {"on_each_member's_sign": {"agree": 12, "disagree": 0, "too_close_to_tell": 1}, "on_each_pair's_order": {"agree": 61, "disagree": 0, "too_close_to_tell": 17}, "mean_difference": -3.29, "mean_absolute_difference_as_percent_of_the_mean_size": 15.7, "mean_absolute_difference_in_changes_between_members_as_percent_of_their_mean_size": 18.3}, "CCSD(T) against ωB97M-V": {"on_each_member's_sign": {"agree": 8, "disagree": 0}, "on_each_pair's_order": {"agree": 20, "disagree": 0, "too_close_to_tell": 8}, "mean_difference": -2.43, "mean_absolute_difference_as_percent_of_the_mean_size": 15.4, "mean_absolute_difference_in_changes_between_members_as_percent_of_their_mean_size": 27.8}}}]}